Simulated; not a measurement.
{"formula": "RbTlThCl6", "space_group": "P-31c", "property": "relaxed structure and formation energy", "method": {"name": "r²SCAN+rVV10", "program": "our DFT code"}, "notes": ["A learned potential took the relaxation's first steps, and DFT finished it. No distortion of lower symmetry was looked for, except any that an order of spins or orbitals brings, so the crystal may be unstable against one.", "The values with spin–orbit coupling rest on a further run, with no atom moved. All the others leave it out. In our tests on ThN and ThTe, the coupling raised the formation energy by 0.01 eV per atom in our DFT code, but by 0.06 and 0.03 in VASP.", "The hull is built from a list of measured and predicted phases of these elements, in the same method. Most of those were relaxed by a learned potential and then loosely by DFT, which in a few left the potential's cell as it was.", "In our tests the cohesive energies of Th to Cm missed by up to 1 eV per atom.", "Without spin–orbit coupling, which lowers free atoms of Tl, Pb, Bi and Po, the cohesive energy is too high.", "The formation energy is relative to bcc Rb, hcp Tl, fcc Th and Cl₂ molecules.", "Our list of phases has no other structure of this formula, so none was compared.", "Thorium has no stable isotope, so this crystal is radioactive.", "Without spin–orbit coupling, the gap in r²SCAN+rVV10 of a halide of Tl or Pb is typically about 10% too narrow.", "With spin–orbit coupling a gap in r²SCAN+rVV10 is usually too narrow, so it needn't be nearer the real one than the gap without."], "structure": {"cell": {"a": 7.982, "c": 11.485}, "sites": [["Rb", "2c", "1/3", "2/3", 0.25], ["Tl", "2b", 0, 0, 0], ["Th", "2d", "2/3", "1/3", 0.25], ["Cl", "12i", 0.055, 0.3846, 0.6198]], "relaxed_in": "r²SCAN+rVV10", "before_relaxation": {"source": "a calculated one from the Alexandria database", "space_group": "P-31c", "cell": {"a": 8.019, "c": 12.492}, "sites": [["Rb", "2c", "1/3", "2/3", 0.25], ["Tl", "2b", 0, 0, 0], ["Th", "2d", "2/3", "1/3", 0.25], ["Cl", "12i", 0.0584, 0.3857, 0.628]]}}, "values": {"formation_energy_eV_per_atom": -2.193, "energy_above_hull_meV_per_atom": 88, "cohesive_energy_eV_per_atom": 4.13, "band_gap_eV": 4.39, "gap_is_direct": true, "least_direct_gap_eV": 4.39, "density_g_per_cm3": 3.85, "volume_Å3_per_atom": 35.21, "magnetic_order": "none", "formation_energy_with_spin_orbit_eV_per_atom": -2.172, "band_gap_with_spin_orbit_eV": 4.21, "least_direct_gap_with_spin_orbit_eV": 4.21, "dimensions_of_bonding": 3, "is_polar": false, "nearest_neighbours_Å": {"Th–Cl": 2.69, "Tl–Cl": 3.19, "Rb–Cl": 3.28}, "neighbours": {"Rb": "6 Cl at 3.28 Å", "Tl": "6 Cl at 3.19 Å [TlCl₆ octahedron, angles 77 to 103°]", "Th": "6 Cl at 2.69 Å [ThCl₆ octahedron]", "Cl": "1 Th at 2.69 Å, 1 Tl at 3.19 Å and 1 Rb at 3.28 Å"}, "lowest_mixture_of_other_formulas": [{"formula": "Rb2ThCl6", "space_group": "C2/c", "share_of_atoms": 0.5, "formation_energy_eV_per_atom": -2.536, "structure_is_by_analogy": true}, {"formula": "Tl2ThCl6", "space_group": "C2/c", "share_of_atoms": 0.5, "formation_energy_eV_per_atom": -2.025, "structure_is_by_analogy": true}], "energy_above_that_mixture_meV_per_atom": 88}, "notes_on_the_results": {"notes": ["Through its 6 Cl, Tl shares corners with 6 Th. Through its 6 Cl, Th shares corners with 6 Tl. That count leaves out Rb.", "No moments survive from a start with parallel spins.", "The band gap is direct, at Γ."], "on_the_method": {"known_error": "On compounds with a large volume per atom in our tests, it missed measured formation enthalpies by 0.06 eV per atom and volumes by 1.7% on average. Its competing phases and elements may have used any of our builds. Put on one zero, their energies agreed within 0.13 meV per atom in nine of ten, but about one magnetic run in fifty ended in another state."}}, "run_times": {"relaxation_and_ground_state": ["The learned potential PET-MAD, first guess at the structure, which DFT may not use (18 atoms): 10 s on 4 vCPUs (AMD EPYC).", "Our DFT code, r²SCAN+rVV10 single point, 2 runs (18 atoms): 19 s (12 k-points) and 47 s (18 k-points, spin-polarised) on 4 vCPUs (Intel Xeon).", "Our DFT code, r²SCAN+rVV10 relaxation, 2 runs (18 atoms): 11 s (18 k-points, 6 steps) and 19 s (81 k-points, 2 steps) on 16 vCPUs (Intel Xeon).", "Our DFT code, r²SCAN+rVV10 single point with band energies (18 atoms, 18 k-points, bands at 32 k-points): 7 s on 16 vCPUs (AMD EPYC).", "Our DFT code, r²SCAN+rVV10 single point with band energies (18 atoms, 18 k-points, bands at 3 k-points): 16 s on 4 vCPUs (Intel Xeon).", "Our DFT code, r²SCAN+rVV10+SOC single point with band energies, 2 runs (18 atoms, 12 k-points): 16 s (bands at 6 k-points) and 25 s (with a search for the band edges over many further k-points) on 16 vCPUs (Intel Xeon).", "Together these used 27 vCPU-minutes."]}}